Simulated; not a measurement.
{"material": "Ruddlesden–Popper Sr₅Ti₄O₁₃ with 4 Ba for Sr in 2 formula units, in the lowest arrangement found, stress-free", "wanted": "its permittivity, soft modes and gap, as a capacitor's dielectric", "series": ["Ruddlesden–Popper Sr₅Ti₄O₁₃ with n times 1 Ba for Sr, in the lowest arrangement found, stress-free: the share changes", "Ruddlesden–Popper Sr₅Ti₄O₁₃ with 4 M for Sr in 2 formula units, in the lowest arrangement found, stress-free: M changes"], "method": "Plane-wave PAW DFT in VASP 6.6.1 (a patched build, r10), at 0 K and without spin, in a neutral periodic cell, Sr₆Ba₄Ti₈O₂₆. It has a cutoff of 600 eV, mostly the GW potentials, a correction for Pulay stress, and 16 k-points, moved a quarter of a step off Γ. The learned potential PET-MAD relaxed all 60 distinct arrangements of the added and missing atoms. It then searched for distortions from 222 shaken starts, and PBEsol relaxed its lowest 7 minima and went on from the lowest. The arrangements had two searches, of which the second and longer favoured symmetric ones, and replaced the first only if PBEsol put it 3 meV per formula unit lower. As the cell repeats, its added Ba atoms form endless sheets of sites under 4 Å apart. Each functional relaxed the atoms and the lattice itself, and went on downhill wherever a vibration at Γ was unstable, alone or with a strain, whose stiffness was taken from the learned potential. So only distortions with this cell's period were tried. Force constants are by central differences: along all 129 directions in PBEsol, and along the soft and polar ones (26 in r²SCAN+rVV10 and 29 in the LDA) in the others, with PBEsol's between the rest. Optical permittivities and Born charges are by perturbation theory, which VASP doesn't have for meta-GGAs. So each permittivity that is labelled r²SCAN+rVV10 has that functional's structure and forces, but PBEsol's optical part and Born charges on that structure. For fields of 1 MV/cm, the atoms are relaxed at fixed strain under the field's forces on their zero-field Born charges, with the symmetry that the field leaves. Gaps are on a finer mesh through Γ. A hybrid's is for the r²SCAN+rVV10 structure, as PBEsol's gap there plus the hybrid's change from it on a coarse mesh. The dielectric-dependent hybrid is PBE0 with its share of exact exchange set to 1 over PBEsol's mean optical permittivity there.", "definitions": "Permittivities are relative and at fixed strain, for one domain with classical ions at 0 K, and have no part from moving walls, hopping defects or carriers. a, b and c are the conventional axes of the ideal Ruddlesden–Popper structure, as this cell deforms them. Where it shears them, values along a, b and c are along the three perpendicular directions that lie nearest to them. A mean is a third of the trace. A numerical range is for every force constant being 0.1 eV/Å² stiffer or softer, and a permittivity is given as over a value where a direction that carries a dipole is too flat to resolve. The permittivity between two fields is the change in electric displacement over the change in field, each applied to the relaxed cell. An axis's soft mode is the lowest transverse vibration that gives at least a tenth of the ions' permittivity along it, or else the one that gives most. Where several give about a tenth, a slight change in the forces can change which that is. A negative frequency is an imaginary one. A polar distortion is one that allows a polarisation which the ions on their ideal sites wouldn't, and may be only a dopant's off-centring. Shifts are from the nearest ideal sites, less the anions' mean shift. Their polarisation has no part from the electrons, and includes that of the atoms that move around a dopant or vacancy, which isn't ferroelectricity. Space groups hold within 0.012 Å, and coordinations are Hoppe's effective ones. A cell's framework is the bonds of the cations on Ti's sites, up to 1.3 times each one's mean length. The cell counts as its phase while it keeps most of the ideal framework's bonds, gains few others, and keeps roughly its shape, so it may be tilted, distorted, or rebuilt around a dopant.", "known_errors": ["Against measurements, where the first method is judged by marks that were set beforehand. In these checks alone, a cell with any polar distortion counts as having a 1/ε of 0, since none of the measured crystals is ferroelectric.", "1/ε of titanates and KTaO₃ at room temperature, in r²SCAN+rVV10, PBEsol and the LDA: 5 values are off by a mean 46%, 61% and 32%, or with signs −43%, −61% and −12% (mark 20%). That misses. Scored again afterwards, with each polar cell's own permittivity: 5 values are off by a mean 36%, 42% and 32%, or with signs −33%, −41% and −12%.", "1/ε of rutile, titanates and BaZrO₃ under 50 K, in r²SCAN+rVV10, PBEsol and the LDA: 6 values are off by a mean 32%, 49% and 31%, or with signs −27%, −49% and −2.7% (mark 20%). That misses.", "1/ε between undoped oxides or their axes, in r²SCAN+rVV10, PBEsol and the LDA: 20 changes are off by 23%, 24% and 26% of their mean size (mark 50%); the sign is right in 20, 20 and 20 of 20 (mark 80%). That passes. Scored again afterwards, with each polar cell's own permittivity: 20 changes are off by 24%, 26% and 26% of their mean size; the sign is right in 20, 19 and 20 of 20.", "1/ε with doping or alloying, in rutile, perovskites and MgO, where Al in rutile has only a sign, in r²SCAN+rVV10, PBEsol and the LDA: 7 changes are off by 132%, 122% and 136% of their mean size (mark 50%); the sign is right in 8, 5 and 7 of 10 (mark 80%). That misses. Scored again afterwards, with each polar cell's own permittivity: 7 changes are off by 62%, 72% and 63% of their mean size; the sign is right in 8, 6 and 7 of 10.", "Whether a crystal, alloy or strained film is ferroelectric when cold, in r²SCAN+rVV10, PBEsol and the LDA: it's right in 17, 15 and 17 of 19 (mark 80%). That passes.", "SrTiO₃'s permittivity between ±1 MV/cm at room temperature, from a fit that is probably extrapolated, and which of two directions in rutile a field lowers more, in r²SCAN+rVV10, PBEsol and the LDA: 1 value is off by 39%, 54% and 17%, or with signs 39%, 54% and 17% (mark 30%); the sign is right in 1, 1 and 1 of 1 (mark 100%). That misses.", "Undoped oxides' soft modes at room temperature, in r²SCAN+rVV10, PBEsol and the LDA: 11 values are off by a mean 17%, 27% and 15%, or with signs −14%, −27% and −9% (mark 15%). That misses.", "Undoped oxides' lattice constants at room temperature, in r²SCAN+rVV10, PBEsol and the LDA: 12 values are off by a mean 0.2%, 0.3% and 1.2%, or with signs −0.2%, −0.3% and −1.2% (mark 0.5%). That passes.", "Undoped oxides' optical permittivity, which for the first method is PBEsol's on its structure, in r²SCAN+rVV10, PBEsol and the LDA: 7 values are off by a mean 15%, 16% and 15%, or with signs 15%, 16% and 15% (mark 10%). That misses.", "Undoped oxides' gaps, mostly optical ones, in HSE06, the dielectric-dependent hybrid, r²SCAN+rVV10, PBEsol and the LDA: 18 values are off by a mean 8%, 6%, 29%, 42% and 40%, or with signs −2.6%, 3.0%, −29%, −42% and −40% (mark 10%); 11 changes are off by 38%, 20%, 38%, 48% and 43% of their mean size (mark 50%); the sign is right in 10, 11, 10, 9 and 10 of 11 (mark 80%). That passes.", "A ferroelectric cell's permittivity is that of one frozen domain. So a dopant or strain that makes it more polar can lower it here, and yet raise it at room temperature, by bringing the Curie point nearer. No such permittivity has a check against measurements.", "A finer k-mesh moved a soft mode's force constant by up to 0.1 eV/Å² in rutile, anatase and SrTiO₃, which is about 3% of a permittivity of 100, and 30% of one of 1,000. Equivalent axes can differ by as much. Four cases were repeated whole on finer meshes, which moved their gaps by under 1%.", "In the first 63 repeats in Quantum ESPRESSO, with other potentials, PBEsol's 1/ε differed by a median 3%. Soft crystals differed more: KTaO₃'s permittivity was about 330 here and 2,500 there, and BaO's 109 and 75.", "A doped cell is one arrangement, and not an average over them. So the arrangement, and the cell's shape, can decide the sign of a change, and of a trend with the share.", "The learned potential slightly favours polar forms. Of the first 135 cells that were searched again from another seed, two ended lower, by 1 and 4 meV per formula unit. "], "doubts": ["Some of these results are doubtful; see the notes after them."], "static_permittivity_along_a_b_c": {"r²SCAN+rVV10": [218, 218, 57.3], "PBEsol": [205, 205, 57.5], "LDA": [510, 510, 50.3]}, "mean_static_permittivity": {"r²SCAN+rVV10": 164, "PBEsol": 156, "LDA": 356}, "principal_static_permittivities": {"r²SCAN+rVV10": [57.3, 180, 255], "PBEsol": [57.5, 168, 241], "LDA": [50.3, 443, 570]}, "optical_permittivity_along_a_b_c": {"PBEsol on the r²SCAN+rVV10 structure": [5.88, 5.88, 5.74], "PBEsol": [5.86, 5.86, 5.74], "LDA": [6.02, 6.02, 5.8]}, "along b (the most polarisable axis in PBEsol)": {"static_permittivity's_numerical_range": {"r²SCAN+rVV10": [197, 243], "PBEsol": [186, 228], "LDA": [406, 690]}, "permittivity_between_fields_of_±1_MV_per_cm": {"r²SCAN+rVV10": 210, "PBEsol": 219, "LDA": 177}, "polarisation_gained_in_each_field_uC_per_cm2": {"r²SCAN+rVV10": [28.08, 8.89], "PBEsol": [29.72, 8.91], "LDA": [18.96, 12.2]}, "energy_stored_in_each_field_J_per_cm3": {"r²SCAN+rVV10": [3.79, 3.66], "PBEsol": [3.94, 3.72], "LDA": [4.64, 4.56]}}, "soft_mode_along_a_b_c_per_cm": {"r²SCAN+rVV10": [92, 92, 209], "PBEsol": [88, 88, 175], "LDA": [48, 48, 183]}, "its_share_of_the_ions'_permittivity": {"r²SCAN+rVV10": [0.42, 0.42, 0.56], "PBEsol": [0.39, 0.39, 0.13], "LDA": [0.4, 0.4, 0.13]}, "the_cell's_lowest_and_highest_optical_vibration_per_cm": {"PBEsol": [53, 798]}, "gap_eV": {"r²SCAN+rVV10": 2.16, "PBEsol": 1.78, "LDA": 1.7, "HSE06": 3.29, "dielectric-dependent hybrid": 3.3}, "dielectric-dependent_hybrid's_share_of_exact_exchange": 0.171, "space_group": {"r²SCAN+rVV10": "Fmm2, with a polar distortion", "PBEsol": "Fmm2, with a polar distortion", "LDA": "Fmm2, with a polar distortion"}, "a_b_c_A": {"r²SCAN+rVV10": [3.943, 3.943, 36.187], "PBEsol": [3.935, 3.935, 36.058], "LDA": [3.895, 3.895, 35.764]}, "angles_deg": {"r²SCAN+rVV10": [90.0, 90.0, 90.0], "PBEsol": [90.0, 90.0, 90.0], "LDA": [90.0, 90.0, 90.0]}, "volume_per_formula_unit_A3": {"r²SCAN+rVV10": 281.31, "PBEsol": 279.23, "LDA": 271.29}, "mean_polar_shift_of_Ti_along_a_b_c_A": {"r²SCAN+rVV10": [-0.046, -0.046, 0.0], "PBEsol": [-0.05, -0.05, 0.0], "LDA": [-0.015, -0.015, 0.0]}, "polarisation_of_the_ions'_shifts_by_formal_charges_uC_per_cm2": {"r²SCAN+rVV10": 8.3, "PBEsol": 9.1, "LDA": 2.9}, "mean_angle_at_the_anions_that_join_octahedra_deg": {"r²SCAN+rVV10": 176.8, "PBEsol": 176.6, "LDA": 178.4}, "what_explains_them_in_r²SCAN+rVV10": {"by_element": {"Sr": {"mean_bond_A": 2.686, "shortest_bond_A": 2.469, "coordination": 9.6, "largest_shift_A": 0.06, "mean_PBEsol_born_charge_along_a_b_c_e": [2.43, 2.43, 2.92]}, "Ba": {"mean_bond_A": 2.818, "shortest_bond_A": 2.762, "coordination": 12.0, "largest_shift_A": 0.04, "mean_PBEsol_born_charge_along_a_b_c_e": [2.82, 2.82, 2.45]}, "Ti": {"mean_bond_A": 1.965, "shortest_bond_A": 1.899, "coordination": 5.8, "largest_shift_A": 0.12, "mean_PBEsol_born_charge_along_a_b_c_e": [6.89, 6.89, 6.29]}, "O": {"largest_shift_A": 0.1, "mean_PBEsol_born_charge_along_a_b_c_e": [-3.11, -3.11, -2.99]}}, "framework's_bonds": {"ideal": 48, "lost": 0, "new": 0}, "valence_edge": {"over_the_mean_potential_at_the_oxygen_cores_eV": 122.11, "elements'_shares": {"O": 0.99}}, "conduction_edge": {"over_the_mean_potential_at_the_oxygen_cores_eV": 124.28, "elements'_shares": {"Ti": 0.95}}}, "changes": {"from": "Ruddlesden–Popper Sr₅Ti₄O₁₃, stress-free", "1000 over the mean static permittivity": {"r²SCAN+rVV10": 3.6, "PBEsol": 5.3, "LDA": -2.0, "methods_agree_on_the_sign": "no"}, "the permittivity between fields of ±1 MV/cm along the most polarisable axis": {"r²SCAN+rVV10": 43.0, "PBEsol": 28.0, "LDA": 27.0, "methods_agree_on_the_sign": "yes"}, "the gap, in eV": {"r²SCAN+rVV10": -0.09, "PBEsol": -0.06, "LDA": -0.14, "HSE06": -0.09, "dielectric-dependent hybrid": -0.09, "methods_agree_on_the_sign": "yes"}}, "r²SCAN+rVV10_structure": {"cell_A": [[3.944, 3.944, 0.0], [3.942, -3.942, 0.0], [-1.972, -1.972, -18.094]], "fractional_positions": {"Sr": "0.2111 0.5000 0.4262; 0.9926 0.5000 0.0000; 0.7111 0.0000 0.4262; 0.2849 0.0000 0.5738; 0.4926 0.0000 0.0000; 0.7849 0.5000 0.5738", "Ba": "0.1056 0.5000 0.2166; 0.6056 0.0000 0.2166; 0.3890 0.0000 0.7834; 0.8890 0.5000 0.7834", "Ti": "0.3298 0.5000 0.6688; 0.4351 0.5000 0.8931; 0.1610 0.0000 0.3312; 0.8298 0.0000 0.6688; 0.0420 0.0000 0.1069; 0.9351 0.0000 0.8931; 0.6610 0.5000 0.3312; 0.5420 0.5000 0.1069", "O": "0.0867 0.2508 0.6695; 0.0867 0.7492 0.6695; 0.2034 0.2513 0.8947; 0.2034 0.7487 0.8947; 0.2839 0.5000 0.5626; 0.3934 0.5000 0.7823; 0.4172 0.2508 0.3305; 0.5867 0.2492 0.6695; 0.3086 0.2513 0.1053; 0.7034 0.2487 0.8947; 0.2213 0.0000 0.4374; 0.7839 0.0000 0.5626; 0.1111 0.0000 0.2177; 0.8934 0.0000 0.7823; 0.0076 0.0000 0.0000; 0.4172 0.7492 0.3305; 0.5867 0.7508 0.6695; 0.3086 0.7487 0.1053; 0.7034 0.7513 0.8947; 0.9172 0.7508 0.3305; 0.9172 0.2492 0.3305; 0.8086 0.7513 0.1053; 0.8086 0.2487 0.1053; 0.7213 0.5000 0.4374; 0.6111 0.5000 0.2177; 0.5076 0.5000 0.0000"}}, "notes_on_the_results": {"doubts": ["In the LDA a vibration that carries a dipole is so soft that the static permittivity along b (the most polarisable axis in PBEsol) is uncertain by more than 20%.", "The functionals differ more than twofold on the polarisation of its ions' shifts, so their static permittivities are for different states.", "In r²SCAN+rVV10, PBEsol and the LDA a field of 1 MV/cm seems to switch the cell to another polarisation or form, which may even lie slightly lower, so the permittivity between the fields includes that jump, and may not be reversible.", "In r²SCAN+rVV10, PBEsol and the LDA the cell is polar, so its permittivity may be a frozen ferroelectric's, and far from that at room temperature."]}, "run_times": ["a search with the learned potential PET-MAD (44 atoms): 368 s on 16 vCPUs (Intel Xeon).", "a search with the learned potential PET-MAD (44 atoms): 605 s on 32 vCPUs (Intel Xeon).", "PBEsol relaxation in VASP, 10 runs (44 atoms): 688 to 1,685 s each on 32 vCPUs (AMD EPYC, Intel Xeon).", "PBEsol forces on displaced atoms in VASP, 8 runs (44 atoms): 1,310 to 2,354 s each on 32 vCPUs (AMD EPYC, Intel Xeon).", "r²SCAN+rVV10 relaxation in VASP, 2 runs (44 atoms): 2,731 to 2,744 s each on 32 vCPUs (AMD EPYC, Intel Xeon).", "PBEsol permittivity and Born charges by perturbation theory in VASP, 2 runs (44 atoms): 4,891 to 5,433 s each on 32 vCPUs (AMD EPYC).", "r²SCAN+rVV10 forces on displaced atoms in VASP, 9 runs (44 atoms): 980 to 2,052 s each on 32 vCPUs (AMD EPYC, Intel Xeon).", "r²SCAN+rVV10 relaxation under constant forces in VASP, 5 runs (44 atoms): 1,940 to 3,959 s each on 32 vCPUs (AMD EPYC, Intel Xeon).", "r²SCAN+rVV10 levels on a fine mesh in VASP (44 atoms): 837 s on 32 vCPUs (AMD EPYC).", "PBEsol relaxation under constant forces in VASP, 6 runs (44 atoms): 629 to 1,517 s each on 32 vCPUs (AMD EPYC, Intel Xeon).", "PBEsol levels on a fine mesh in VASP, 2 runs (44 atoms): 295 to 542 s each on 32 vCPUs (AMD EPYC, Intel Xeon).", "LDA relaxation in VASP (44 atoms): 1,207 s on 32 vCPUs (Intel Xeon).", "LDA forces on displaced atoms in VASP, 4 runs (44 atoms): 1,299 to 1,784 s each on 32 vCPUs (AMD EPYC, Intel Xeon).", "LDA permittivity and Born charges by perturbation theory in VASP (44 atoms): 5,761 s on 32 vCPUs (Intel Xeon).", "LDA relaxation under constant forces in VASP, 4 runs (44 atoms): 682 to 1,390 s each on 32 vCPUs (AMD EPYC, Intel Xeon).", "LDA levels on a fine mesh in VASP (44 atoms): 340 s on 32 vCPUs (Intel Xeon).", "HSE06 single point in VASP (44 atoms): 2,625 s on 32 vCPUs (AMD EPYC).", "dielectric-dependent hybrid single point in VASP (44 atoms): 2,368 s on 32 vCPUs (Intel Xeon)."]}